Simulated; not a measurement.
{"formula": "PON", "space_group": "P1", "property": "orbital make-up of the electronic states", "method": {"name": "r²SCAN, with Löwdin's projections of the states", "program": "our DFT code", "known_error": "In our tests on 61 crystals, our DFT code and VASP agreed within 0.05 eV on a centre and 1 point on a share nine times in ten, but another choice of orbitals often changes a share by 10 to 60% of itself, and typically moves a centre by 0.1 eV, or by 0.3 for an early metal's d and 0.7 for a metal's p."}, "notes": ["Our DFT code projects the states on free atoms' orbitals, made orthogonal by Löwdin's method, and our own script averages over energy, so counts and shares are approximate.", "A shell's centre is the mean energy of the middle 80% of its filled states, over all its element's atoms, and its marks are the means around their 10% and 90% points. Its count includes its share of the bonds, so a formally empty shell has one too.", "Energies are from the valence-band top, and states are counted down to −12 eV. A shell may have gaps between its marks, so its centre is a mean and needn't be a level. Weight in a distant band can pull a mark far out, and the centre too.", "The shares of the highest filled and the lowest empty state are means over any states that are degenerate with them. Those within 0.3 eV can differ, since a flatter band nearby can outweigh that state.", "The remaining notes are on the crystal's structure and ground state.", "The gap in r²SCAN is typically 20 to 30% too narrow, by our tests."], "caution": "Some of these results are doubtful; see the notes after them.", "values": {"filled_shells": {"P 3p": {"electrons_per_atom": 1.3, "centre_eV": -7.24, "lower_mark_eV": -10.4, "upper_mark_eV": -2.2}, "O 2p": {"electrons_per_atom": 4.7, "centre_eV": -5.26, "lower_mark_eV": -9.8, "upper_mark_eV": -2.5}, "N 2p": {"electrons_per_atom": 4.4, "centre_eV": -2.91, "lower_mark_eV": -8.3, "upper_mark_eV": -0.4}}, "shares_within_0.3_eV_of_the_valence_band_top_percent": {"N 2p": 88, "O 2p": 4, "P 3p": 3, "the rest": 5}, "shares_within_0.3_eV_of_the_conduction_band_bottom_percent": {"P 3p": 48, "N 2p": 6, "O 2p": 4, "the rest": 42}, "shares_of_the_highest_filled_state_percent": {"N 2p": 89, "P 3p": 4, "O 2p": 3, "the rest": 4}, "shares_of_the_lowest_empty_state_percent": {"P 3p": 18, "N 2p": 8, "O 2p": 2, "the rest": 73}}, "structure": {"cell": {"a": 4.495, "b": 7.016, "c": 9.491, "alpha": 90.87, "beta": 90.08, "gamma": 90.71}, "sites": [["P", "1a", 0, 0, 0], ["P", "1a", 0.0004, 0.2319, 0.2518], ["P", "1a", 0.0097, 0.2292, 0.7524], ["P", "1a", 0.0294, 0.9936, 0.4983], ["P", "1a", 0.4968, 0.737, 0.5064], ["P", "1a", 0.5001, 0.7232, 0.9985], ["P", "1a", 0.5014, 0.5092, 0.2514], ["P", "1a", 0.5085, 0.5038, 0.7441], ["O", "1a", 0.2502, 0.3684, 0.1871], ["O", "1a", 0.2499, 0.863, 0.0583], ["O", "1a", 0.2562, 0.3567, 0.6831], ["O", "1a", 0.7488, 0.8628, 0.9348], ["O", "1a", 0.751, 0.3584, 0.8071], ["O", "1a", 0.7498, 0.3699, 0.3104], ["O", "1a", 0.7579, 0.8719, 0.4406], ["O", "1a", 0.8681, 0.1217, 0.6227], ["N", "1a", 0.1397, 0.11, 0.872], ["N", "1a", 0.1406, 0.1293, 0.38], ["N", "1a", 0.2649, 0.8761, 0.5781], ["N", "1a", 0.3602, 0.6068, 0.8724], ["N", "1a", 0.3623, 0.6219, 0.3759], ["N", "1a", 0.6435, 0.6173, 0.1238], ["N", "1a", 0.6573, 0.607, 0.6198], ["N", "1a", 0.8628, 0.1131, 0.1256]], "relaxed_in": "r²SCAN", "starting_structure": "a calculated one from the Alexandria database"}, "ground_state": {"method": "r²SCAN", "program": "our DFT code", "energy_above_hull_meV_per_atom": 17, "magnetic_order": "none"}, "notes_on_the_results": {"notes": ["What a shell has below the lowest energy that is counted, as in the 2s bands of N, O and F, is left out, so its count can be short. That limit may run through a band here, so the marks and centres of P 3p may depend on it.", "The rest of the states lies in shells that aren't named, such as most elements' outer s, or in no orbital, as between the atoms. At the conduction-band bottom it is so large that the named shells are a poor description.", "The remaining notes are on the crystal's structure and ground state.", "The crystal lies 17 meV per atom above another structure of this formula, one from the Materials Project in space group I2_12_12_1."]}, "run_times": {"this_property": ["Our DFT code, r²SCAN single point with density of states (24 atoms, 72 k-points, 624-point k-mesh for the density of states): 1.7 min on 16 vCPUs (AMD EPYC)."]}}